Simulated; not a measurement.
{"formula": "RbTl2F3", "space_group": "Pmc2_1", "property": "band gap", "method": {"name": "HSE06, without phonons or spin–orbit coupling, but for the values that name the coupling", "program": "dft", "known_error": "In our tests on 150 semiconductors to which it gave 1 to 4 eV, HSE06 missed the measured gap by 0.3 eV on average, and was up to about 1 eV too narrow in ionic ones."}, "notes": ["HSE06's band edges were sought on its k-mesh, at points where the ground state's bands lie at or near their edges, and where its own levels pointed to a narrower gap. So a place that symmetry doesn't fix is usually taken from those bands, and is only rough.", "The change that spin–orbit coupling makes to the gap is from HSE06 made self-consistent with it.", "In our tests on five halides of Tl or Pb, HSE06's gap with the coupling was 0.4 to 1.0 eV narrower than the measured one.", "Coordinates of k are in the reciprocal axes of the conventional cell."], "caution": "The crystal's structure or ground state is in some doubt; see the notes after the results.", "structure": {"cell": {"a": 3.511, "b": 10.36, "c": 6.868}, "sites": [["Rb", "2a", 0, 0.0674, 0], ["Tl", "2a", 0, 0.2764, 0.4425], ["Tl", "2b", 0.5, 0.4073, 0.8645], ["F", "2a", 0, 0.3312, 0.0791], ["F", "2b", 0.5, 0.1209, 0.3194], ["F", "2b", 0.5, 0.1908, 0.7477]], "relaxed_in": "r²SCAN+rVV10", "starting_structure": "a calculated one from the Alexandria database"}, "values": {"band_gap_eV": 3.18, "gap_type": "indirect", "valence_top_at": "near k = (0.26, 0, 0)", "conduction_bottom_at": "zone-boundary point k = (0, 0.5, 0)", "least_direct_gap_eV": 3.42, "least_direct_gap_at": "zone-boundary point k = (0, 0.5, 0)", "band_gap_with_spin_orbit_eV": 3.08, "least_direct_gap_with_spin_orbit_eV": 3.32}, "ground_state": {"method": "r²SCAN+rVV10", "program": "dft", "energy_above_hull_meV_per_atom": 37, "band_gap_eV": 2.7, "band_gap_with_spin_orbit_eV": 2.6, "magnetic_order": "none"}, "notes_on_the_results": {"notes": ["The remaining notes are on the crystal's structure and ground state.", "The crystal's relaxation moved far from the starting structure."]}, "run_times": {"this_property": ["HSE06 single point with band energies, 2 runs (12 atoms, bands at 2 k-points): 12 s (20 k-points) and 25 s (48 k-points) on 16 vCPUs.", "HSE06+SOC single point with band energies (12 atoms, 20 k-points, bands at 2 k-points): 93 s on 16 vCPUs (Intel Xeon).", "Together these used 35 vCPU-minutes."]}}